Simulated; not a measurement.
{"formula": "Si", "space_group": "Fd-3m", "property": "phonon spectrum", "method": {"name": "harmonic phonons by finite displacements in r²SCAN", "program": "The DFT code for the forces and phonopy 4.13 for the interpolation, with our own scripts for the force constants and sums", "known_error": "In our tests of r²SCAN on insulators without moments, the highest optical frequency at Γ, without any longitudinal shift, was typically 1.3% from the measured one (91 crystals) and the entropy at 298 K 1.2% (62), with nine in ten within about 6 and 4%, but one soft polar mode was 30% too low."}, "notes": ["The force constants are from frozen waves at 16 distinct wavevectors, on a superlattice that is at least 23 Å across.", "The sums over the modes are given whether or not the crystal survives to each temperature, and leave out anharmonicity and thermal expansion.", "An instability between the calculated wavevectors could be missed, as could a weak one to a uniform strain.", "The Debye temperature is that of a Debye spectrum with the same mean frequency, and can lie far from the usual one, which rests on the sound waves.", "The dispersion's lines are in the reciprocal axes of the conventional cell, and run from Γ up to the wave that doubles the primitive cell. A point with * is interpolated, which is least sure for the lowest branches, and can make a real mode imaginary."], "values": {"has_imaginary_modes": false, "highest_frequency_cm-1": 518, "optical_frequencies_at_gamma_cm-1": [518, 518, 518], "frequencies_at_zone_boundary_cm-1": {"L": [118, 118, 384, 414, 492, 492], "X": [157, 157, 416, 416, 460, 460]}, "dispersion_cm-1": {"(ζ, 0, 0)": {"ζ = 0": [0, 0, 0, 518, 518, 518], "ζ = 1/4*": [82, 82, 128, 503, 503, 514], "ζ = 1/2*": [135, 135, 245, 475, 475, 497], "ζ = 3/4*": [153, 153, 343, 464, 464, 467], "ζ = 1": [157, 157, 416, 416, 460, 460]}, "(ζ, ζ, 0)": {"ζ = 0": [0, 0, 0, 518, 518, 518], "ζ = 1/4*": [93, 120, 177, 493, 501, 502], "ζ = 1/2*": [147, 205, 287, 422, 475, 491], "ζ = 3/4*": [156, 225, 369, 376, 463, 480], "ζ = 1": [157, 157, 416, 416, 460, 460]}, "(ζ, ζ, ζ)": {"ζ = 0": [0, 0, 0, 518, 518, 518], "ζ = 1/8*": [62, 62, 123, 510, 510, 511], "ζ = 1/4*": [100, 100, 235, 489, 499, 499], "ζ = 3/8*": [114, 114, 326, 454, 493, 493], "ζ = 1/2": [118, 118, 384, 414, 492, 492]}}, "density_of_states": {"bin_width_cm-1": 40, "percent_of_modes": [0, 1, 3, 13, 11, 7, 2, 4, 7, 5, 7, 21, 19]}, "mean_frequency_cm-1": 337, "debye_temperature_of_the_mean_frequency_K": 646, "widest_gap_cm-1": 0, "zero_point_energy_meV_per_atom": 62.6, "vibrational_free_energy_meV_per_atom": {"50 K": 63, "100 K": 61, "200 K": 54, "298 K": 38, "600 K": -46, "1000 K": -214}, "vibrational_entropy_J_per_K_mol_atoms": {"50 K": 0.7, "100 K": 3.7, "200 K": 11.5, "298 K": 18.6, "600 K": 34.0, "1000 K": 46.2}, "isochoric_heat_capacity_J_per_K_mol_atoms": {"50 K": 2.1, "100 K": 7.2, "200 K": 15.6, "298 K": 19.7, "600 K": 23.4, "1000 K": 24.4}, "isochoric_specific_heat_at_298_K_J_per_g_K": 0.702, "mean_on_site_force_constant_N_per_m": {"Si": 220}, "rms_displacement_along_one_axis_at_298_K_Å": {"Si": 0.076}, "rms_displacement_along_one_axis_at_0_K_Å": {"Si": 0.048}}, "measured": ["The measured heat capacity is 20 J/(K·mol of atoms), at 298 K (assessed by Robie and Hemingway, U.S. Geological Survey Bulletin 2131, 1995).", "The measured standard entropy is 18.81 J/(K·mol of atoms), at 298 K (assessed by Robie and Hemingway, U.S. Geological Survey Bulletin 2131, 1995).", "The measured highest Raman-active phonon that isn't an LO mode is 521 cm⁻¹, at room temperature, by Raman spectroscopy (Shiell et al., Physical Review Letters, 2021).", "A measured heat capacity is at constant pressure, and so tends to lie above one at constant volume. It also includes any share of the spins and of the conduction electrons.", "A measured entropy includes any share of the spins and of the conduction electrons, and what expansion adds, which a value at a fixed volume leaves out.", "A measured frequency includes anharmonicity, which a harmonic one leaves out, and a mode that the measurement doesn't see can lie higher.", "Measured: Debye temperature 630 K (approximate value).", "Measured: Debye temperature 645 K (single crystal, 280 K).", "Measured: Debye temperature 645 K (diamond, 300 K).", "Measured: heat capacity 20 J/(mol K) (300 K).", "Measured: heat capacity 19.9 J/(mol K) (300 K, crystalline).", "Measured: heat capacity 19.7 J/(mol K), or 19.7 J/(K·mol of atoms) (fcc, 293 K).", "Measured: highest zone-centre phonon 15.56 THz (diamond, Raman spectroscopy).", "Measured: highest zone-centre phonon 520 cm⁻¹ (Raman scattering).", "Measured: standard entropy 19 J/(mol K) (cubic).", "Measured: standard entropy 4.5 cal/(mol K) (cubic).", "Measured: standard entropy 18.8 J/(mol K) (diamond, 298 K)."], "structure": {"origin_choice": 2, "cell": {"a": 5.444}, "sites": [["Si", "8a", 0.125, 0.125, 0.125]], "relaxed_in": "r²SCAN", "starting_structure": "a measured one from the Crystallography Open Database"}, "ground_state": {"method": "r²SCAN", "program": "dft", "energy_above_hull_meV_per_atom": 0, "magnetic_order": "none"}, "notes_on_the_results": {"notes": ["The zone's boundary is listed only where a wave doubles the cell. The softest mode there moves the atoms mostly across the wavevector.", "The spectrum has no gap wider than 6 cm⁻¹.", "The remaining notes are on the crystal's structure and ground state.", "At its size, the gap in r²SCAN is typically 20 to 40% too narrow, by our tests, and can be under half the real one."]}, "run_times": {"this_property": ["r²SCAN single point, 5 runs: from 2 s (2 atoms, 12×12×12 k-mesh) to 25 s (4 atoms, 864 k-points) on 4 vCPUs, summing to 74 s.", "r²SCAN single point, 22 runs: from 9 s (6 atoms, 576 k-points) to 22 s (12 atoms, 288 k-points) on 16 vCPUs, summing to 5.7 min.", "phonopy, phonon spectrum and thermal properties from given force constants (2 atoms): 3 s on 4 vCPUs (AMD EPYC).", "phonopy, phonon density of states from given force constants (2 atoms): 3 s on 4 vCPUs (AMD EPYC).", "phonopy, phonon dispersion from given force constants (2 atoms): 3 s on 4 vCPUs (AMD EPYC).", "Together these used 97 vCPU-minutes."]}}